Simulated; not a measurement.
{"formula": "La2Ir3AuGa4", "space_group": "P-4m2", "property": "Bader charges", "method": {"name": "r²SCAN, with Bader's analysis of the density", "program": "our DFT code", "known_error": "In our tests on over 100 crystals, our DFT code's and VASP's mean charges of an element differed by 0.01 e in the median, and by about 0.3 e at most, in perchlorates, where our DFT code's match a calculation with all the electrons."}, "notes": ["Sites are numbered by element in the order of the structure's list, and are given only where an element's atoms differ by 0.05 e or more.", "A Bader charge is not an oxidation state: in a salt it's usually smaller, and in an alloy it also counts how the atoms share the space.", "Our own script averages the atoms' charges, and gives any maximum of the density on a bond between two like atoms of a non-metal or metalloid to those atoms.", "Electrons between the atoms, as in an electride, count as an atom's unless the density has a maximum there.", "The values leave out spin–orbit coupling."], "structure": {"cell": {"a": 4.246, "c": 10.695}, "sites": [["La", "2g", 0, 0.5, 0.2573], ["Ir", "1a", 0, 0, 0], ["Ir", "2g", 0, 0.5, 0.6314], ["Au", "1b", 0.5, 0.5, 0], ["Ga", "1c", 0.5, 0.5, 0.5], ["Ga", "1d", 0, 0, 0.5], ["Ga", "2g", 0, 0.5, 0.866]], "relaxed_in": "r²SCAN", "starting_structure": "a calculated one from the Alexandria database"}, "values": {"mean_charges_e": {"La": 1.64, "Ir": -1.35, "Au": -0.8, "Ga": 0.39}, "charges_of_unlike_sites_e": {"Ir1": -0.96, "Ir2": -1.54, "Ga1": 0.42, "Ga2": 0.43, "Ga3": 0.36}, "mean_basin_volumes_Å3": {"La": 20.9, "Ir": 24.4, "Au": 22.1, "Ga": 14.0}}, "ground_state": {"method": "r²SCAN", "program": "our DFT code", "energy_above_hull_meV_per_atom": 56, "magnetic_order": "none"}, "run_times": {"this_property": ["Our DFT code, r²SCAN single point with Bader charges (10 atoms, 432 k-points): 43 s on 4 vCPUs (AMD EPYC)."]}}